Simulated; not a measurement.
{"formula": "ScTi5", "space_group": "P-62m", "property": "magnetic ground state among collinear orders", "method": {"name": "r²SCAN", "program": "dft", "known_error": "On metals with no moment on V to Ni or in an f shell in our tests, it told rightly whether a magnet has a net moment or is an antiferromagnet in 4 of 7, gave moments to 7 of 18 that have no magnetic order, and made weak magnets' moments several times too large. Its competing phases and elements may have used one too. Put on one zero, their energies agreed within 0.13 meV per atom in nine of ten, but about one magnetic run in fifty ended in another state."}, "notes": ["The moments are spins alone, and a site's is that within a sphere whose radius is about 0.4 of its atom's shortest bond.", "A label such as Ti1 counts that element's sites, in the structure's order."], "caution": "Some of these results are doubtful; see the notes after them.", "values": {"magnetic_order": "antiferromagnetic", "kind_of_order_is_decided_in_this_method": false, "net_moment_μB_per_formula_unit": 0.0, "site_moments_μB": {"Ti1": [0.38, -0.38]}, "list_of_orders": [{"order": "the ground state's order (spins opposed in all of the Ti1–Ti1 pairs at 3.00 Å)", "energy_meV_per_magnetic_atom": -1.9}, {"order": "no moments", "energy_meV_per_magnetic_atom": 0}]}, "structure": {"cell": {"a": 5.202, "c": 4.684}, "sites": [["Sc", "1a", 0, 0, 0], ["Ti", "2c", "1/3", "2/3", 0], ["Ti", "3g", 0.3516, 0, 0.5]], "relaxed_in": "r²SCAN", "starting_structure": "a calculated one from the Open Quantum Materials Database"}, "ground_state": {"method": "r²SCAN", "program": "dft", "energy_above_hull_meV_per_atom": 49}, "notes_on_the_results": {"notes": ["By their coarse meshes of k-points, the list's energies can be several meV off.", "The magnetic order is undecided, since the lowest states are too close to rank with confidence. The values are for one of them. Spins are opposed in all of the Ti1–Ti1 pairs at 3.00 Å. The spins form alternating (100) layers, 1.5 to 3.0 Å apart. DFT often gives a metal weak moments that the real one lacks, so this one's may not be real.", "This is the lowest state found from nine collinear starts. The list's distances and energies, per magnetic atom, are from rougher runs with fewer k-points, on the structure relaxed from parallel spins. With the full k-points, and relaxed only where that promised a gain, this state lies 0.8 meV per magnetic atom below the state whose large Ti spins are parallel. Relaxing this order promised next to no gain, so its structure is the one to which the parallel start relaxed. The atoms that count as magnetic here are 2/5 of the Ti."]}}